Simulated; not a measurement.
{"formula": "Zr3Al", "space_group": "Pm-3m", "property": "the elastic constants, and the bulk, shear and Young's moduli", "method": {"name": "small strains, starting from the crystal as relaxed in vdW-DF2", "program": "VASP 6.6.1", "run_in": "vdW-DF2", "as_run": ["VASP strained the relaxed crystal, in vdW-DF2."], "in_general": "The cell is strained slightly along each independent direction, its atoms are relaxed, and the elastic constants are read from the stresses, in the ground state's own method and magnetic order. The moduli are Hill's means for a dense polycrystal at 0 K. They say how a perfect crystal gives at first, and nothing of when it yields or breaks. Our DFT code, VASP or ABINIT gives the forces and stresses, and our own scripts fit the constants to them. Outside our DFT code they also relax the atoms, and they correct VASP's stress for its cutoff."}, "notes": ["VASP strained the relaxed crystal, in vdW-DF2."], "values": {"bulk_modulus_in_GPa": 93, "shear_modulus_in_GPa": 50, "Young's_modulus_in_GPa": 127}, "structure": {"cell": {"a": 4.452}, "sites": [["Zr", "3c", 0, 0.5, 0.5], ["Al", "1a", 0, 0, 0]], "relaxed_in": "vdW-DF2", "starting_structure": "a calculated one from the Materials Project"}, "notes_on_the_results": {"notes": ["Elastic constants in GPa (atoms relaxed under strains of about 2%): C₁₁ = 136, C₁₂ = 70.9, C₄₄ = 66.0.", "A polycrystal, by Hill's mean: bulk modulus 92.7 GPa, shear modulus 49.8 GPa, Young's modulus 127 GPa, Poisson's ratio 0.27."]}, "run_times": {"this_calculation": ["The learned potential PET-OMat, finite-difference Hessian to precondition DFT's relaxation, 2 runs (4 atoms): 1 s each on 4 vCPUs (AMD EPYC).", "VASP, vdW-DF2 relaxation in a fixed cell for the elastic constants, 2 runs (4 atoms, 17×17×17 k-mesh, 1 step): 3.6 to 3.9 min each on 16 vCPUs (Intel Xeon).", "Together these used 2.0 vCPU-hours."]}}